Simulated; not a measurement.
{"formula": "Y6MnSn2", "space_group": "P-62m", "property": "magnetic ground state among collinear orders", "method": {"name": "r²SCAN", "program": "dft", "known_error": "On metals of V to Ni other than oxides and halides in our tests, it told rightly whether a magnet has a net moment or is an antiferromagnet in 82 of 96, made strong magnets' net moments 14% too large on average, and gave moments to 13 of 22 that have no magnetic order. Its competing phases and elements may have used any of our builds. Put on one zero, their energies agreed within 0.13 meV per atom in nine of ten, but about one magnetic run in fifty ended in another state."}, "notes": ["The moments are spins alone, and a site's is that within a sphere whose radius is about 0.4 of its atom's shortest bond.", "A label such as Y1 counts that element's sites, in the structure's order.", "The values with spin–orbit coupling rest on a further run, with no atom moved and the spins started along c. All the others leave it out.", "The polarisation is averaged over about 0.1 eV, and is negative since it favours the spin of the negative moments.", "Moments that are too large can reverse the polarisation's sign, as they do in iron.", "In our tests r²SCAN made most magnetic metals' net moments too large, a few by over half. A weak moment can be several times too large, and even a large one may not be real."], "caution": "Some of these results are doubtful; see the notes after them.", "structure": {"cell": {"a": 8.294, "c": 4.327}, "sites": [["Y", "3f", 0.407, 0, 0], ["Y", "3g", 0.7523, 0, 0.5], ["Mn", "1a", 0, 0, 0], ["Sn", "2d", "1/3", "2/3", 0.5]], "relaxed_in": "r²SCAN", "starting_structure": "a calculated one from the Alexandria database"}, "values": {"magnetic_order": "ferrimagnetic", "kind_of_order_is_decided_in_this_method": true, "net_moment_μB_per_formula_unit": 0.01, "magnetisation_T": 0.001, "site_moments_μB": {"Y1": -0.32, "Y2": -0.27, "Mn": 4.0, "Sn": 0.05}, "spin_polarisation_at_fermi_level_percent": -67, "with_spin_orbit": {"sizes_of_spin_moments_μB": {"Y": 0.29, "Mn": 4.01}, "net_spin_moment_μB_per_formula_unit": 0.08}, "without_it_on_the_same_k_points": {"sizes_of_spin_moments_μB": {"Y": 0.29, "Mn": 4.01}, "net_spin_moment_μB_per_formula_unit": 0.09}, "list_of_orders": [{"order": "parallel spins on Mn", "energy_meV_per_magnetic_atom": 0}, {"order": "spins opposed in none of the Mn–Mn pairs at 4.33 Å and 1/3 at 8.29 Å", "energy_meV_per_magnetic_atom": 68}, {"order": "spins opposed in none of the Mn–Mn pairs at 4.33 Å and 2/3 at 8.29 Å", "energy_meV_per_magnetic_atom": 122}, {"order": "spins opposed in all of the Mn–Mn pairs at 4.33 Å and none at 8.29 Å", "energy_meV_per_magnetic_atom": 224}]}, "ground_state": {"method": "r²SCAN", "program": "dft", "energy_above_hull_meV_per_atom": 15}, "notes_on_the_results": {"notes": ["By their coarse meshes of k-points, the list's energies can be several meV off.", "The sites' moments are largely cancelled by an opposed spin that is spread over the other atoms and between them.", "This is the lowest state found from six collinear starts. The list's distances and energies, per Mn, are from rougher runs with fewer k-points, on the structure relaxed from parallel spins. With the two compared states relaxed and with the full k-points, the best other state of short period whose large spins aren't parallel (spins opposed in none of the pairs at 4.33 Å and 2/3 at 8.29 Å) lies 117 meV per Mn higher. An order that turns over less often, as with two layers up and two down, or unevenly, as with one spin in four, lies closer to parallel spins, at +68 meV per Mn in the rougher runs, but isn't counted as the best other state. The list leaves out further states, from +316 up."]}}